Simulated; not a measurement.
{"formula": "MgMn2(PO4)2", "space_group": "P1", "property": "refractive index and optical absorption", "method": {"name": "r²SCAN+U by independent particles, moved to HSE06's gap, without excitons, local fields, phonons or spin–orbit coupling", "program": "dft", "known_error": "We have no test on magnets, and in our tests on 54 other crystals with direct gaps over 1.2 eV, it missed the refractive index measured below the gap by 3% on average."}, "notes": ["In a magnet one shift for all transitions is crude, and those within an ion's own shell, which colour many such crystals, are missing.", "The onsets share the error of HSE06's gap. We have no test on such salts of divalent manganese, and in our tests on ten ionic halides without moments, to which it gave 4 to 6 eV, HSE06 was 1.1 to 2.6 eV narrower than the measured band gap.", "The remaining notes are on the crystal's structure and ground state.", "In our tests on oxides of divalent Mn or Ni, the gap in r²SCAN with a U was mostly too narrow, by up to 1.8 eV.", "r²SCAN+U can choose the wrong magnetic order, or give one to a crystal that really has none."], "caution": "The crystal's structure or ground state is in some doubt; see the notes after the results.", "values": {"refractive_index_at_long_wavelengths": 1.63, "electronic_permittivity": 2.65, "refractive_index_at_589_nm": 1.64, "refractive_index_at_589_nm_by_polarisation": {"at 12° from c": 1.63, "at 19° from a": 1.64, "at 46° from b": 1.65}, "birefringence_at_long_wavelengths": 0.02, "birefringence_at_589_nm": 0.02, "abbe_number": 63, "onset_of_direct_absorption_at_1_per_μm_eV": 6.04, "onset_above_band_gap_eV": 1.09, "onset_of_direct_absorption_at_10_per_μm_eV": 7.12, "direct_absorption_at_589_nm_per_μm": 0, "efficiency_of_an_ideal_solar_cell_0.5_μm_thick_by_direct_absorption_percent": 0.0}, "structure": {"cell": {"a": 5.113, "b": 4.903, "c": 7.689, "alpha": 83.9, "beta": 81.21, "gamma": 59.88}, "sites": [["Mg", "1a", 0, 0, 0], ["Mn", "1a", 0.3492, 0.3892, 0.3458], ["Mn", "1a", 0.6264, 0.6882, 0.657], ["P", "1a", 0.4183, 0.2731, 0.9305], ["P", "1a", 1.0076, 1.0091, 0.436], ["O", "1a", 0.1227, 0.8998, 0.2447], ["O", "1a", 0.1146, 0.5754, 0.9393], ["O", "1a", 0.2449, 0.7429, 0.5455], ["O", "1a", 0.3721, 0.011, 0.8695], ["O", "1a", 0.5464, 0.174, 0.1119], ["O", "1a", 0.6935, 0.032, 0.4899], ["O", "1a", 0.6863, 0.2899, 0.8147], ["O", "1a", 0.9773, 0.3335, 0.4557]], "relaxed_in": "r²SCAN+U (U = 1.7 eV on Mn)", "starting_structure": "a calculated one from the Materials Project"}, "ground_state": {"method": "r²SCAN+U", "program": "dft", "energy_above_hull_meV_per_atom": 36, "magnetic_order": "ferrimagnetic"}, "notes_on_the_results": {"notes": ["Every transition is moved up by 1.08 eV, which makes the least direct gap 4.94 eV, as in HSE06. That is also its band gap.", "The transition across r²SCAN+U's least direct gap, at Γ, is weak: its Kane energy 2|p|²/m is 0.02 eV, as a mean over polarisations. The first transition at that point whose mean Kane energy is 1 eV or more lies 2.65 eV higher.", "Direct absorption that is under 1 per μm, but can still matter in a thick piece, begins at the least direct gap of 4.94 eV.", "Some polarisation reaches 1 per μm at 5.95 eV, and at 6.07 eV all of them do, a spread of 0.12 eV. The first polarisation lies at 6° from b and the last at 38° from a, 75° apart.", "The remaining notes are on the crystal's structure and ground state.", "The crystal's relaxation moved far from the starting structure."]}, "run_times": {"this_property": ["HSE06 single point with band energies (13 atoms, 40 k-points, bands at 5 k-points, spin-polarised): 39 s on 16 vCPUs (AMD EPYC).", "r²SCAN+U single point with independent-particle optics (13 atoms, 288 k-points, 96 bands, k·p interpolation between the k-points, spin-polarised): 70 s on 16 vCPUs (AMD EPYC).", "r²SCAN+U single point with independent-particle optics (13 atoms, 288 k-points, 1 k-point for the optics, 33 empty bands, spin-polarised): 70 s on 16 vCPUs (AMD EPYC).", "Together these used 48 vCPU-minutes."]}}